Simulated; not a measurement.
{"reaction": "Ti(iBu)(NMe2)3 → TiH(NMe2)3 + Me2C=CH2", "what": "β-Hydride elimination from iBu in tris(dimethylamido)(isobutyl)titanium, in the gas", "ligands": {"iBu": "isobutyl", "NMe2": "dimethylamido"}, "about": "Each species is calculated as one uncharged molecule in vacuum, in its lowest form found, whatever its form in a real solid, liquid or vapour. Molecules are chosen to fill series, and some have never been made.", "series": ["β-Hydride elimination from iBu in M(iBu)(NMe2)3, in the gas", "β-Hydride elimination from X in Ti(NMe2)3X, in the gas", "β-Hydride elimination from iBu in Ti(iBu)Z3, in the gas"], "method": {"program": "The DFT code, in Gaussian basis sets, with all electrons and scalar relativity (X2C).", "structures": "Shapes, conformers and spins were searched with the learned potential OrbMol-v2. The lowest few of each spin were then relaxed in PBE0-D3(BJ), which also gave the harmonic vibrations. That used x2c-TZVPPall on C and H, and the energies' basis on other atoms.", "energies": "Single points on those structures, each with a search for lower electronic states, in x2c-TZVPPall (quadruple zeta from K on) with added diffuse functions, and with no counterpoise correction. Open shells are unrestricted, and so is a singlet where that lowers it. Each species has the spin that is lowest in ωB97M-V, which is the main method. ωB97M(2) is a double hybrid.", "CCSD(T)": "On restricted Hartree–Fock orbitals, in x2c-TZVPPall, plus MP2's change on going to x2c-QZVPPall with added diffuse functions. Hf to Hg instead have cc-pwCVTZ-PP and cc-pwCVQZ-PP, with core potentials. The valence is correlated, with any shells just under it, and the rest is frozen. It isn't extrapolated to a complete basis.", "thermal_terms": "An ideal gas at 1 bar, of rigid rotors with PBE0-D3(BJ)'s unscaled harmonic vibrations. The entropy of modes under about 100 cm⁻¹ is damped by Grimme's formula. Only one conformer counts, so entropies and free energies of floppy molecules are rough. All the methods share these terms, and the spin–orbit shift.", "charges_and_bond_orders": "Intrinsic charges and spin populations come from the DFT code's own form of intrinsic atomic orbitals, and bond orders are Wiberg–Mayer indices in similar orbitals.", "spin_orbit_coupling": "Only degenerate radicals' first-order lowering is counted, from their PBE0 orbitals, or for a free atom from the DFT code's built-in PBE atom."}, "check_against_measurements": "This kind of step is unchecked, as the check had no such case. On 16 measured enthalpies of reductive elimination (of H2, CH4, SiH4 or a halogen, mostly from groups 13 and 14), ωB97M-V is off by a mean of 11 kJ/mol (3.7%), and passes the marks that were set beforehand.", "check_of_the_search": "Of 139 random reactions that were searched again, with 2.5 times the effort and other random starts, 0 of 263 species and 2 of 32 saddles came out over 4 kJ/mol lower. The largest fall in a barrier was 41 kJ/mol (13%). The reaction enthalpies moved by a mean of 0.1 kJ/mol (0.04%). That leaves out 1 whose repeat hadn't ended.", "products_less_reactants": {"enthalpy_at_298_K_kJ_per_mol": {"ωB97M-V": 101.4, "PBE0-D3(BJ)": 111.9, "r²SCAN-D4": 104.7, "ωB97M(2)": 104.2, "CCSD(T)": 105.8}, "agreement": "The 5 values agree on its sign. They span 10 kJ/mol, or 10% of ωB97M-V's.", "its_parts_kJ_per_mol": {"ωB97M-V electronic energy": 117.3, "spin–orbit shift": 0.0, "PBE0-D3(BJ) zero-point energy": -16.5, "heating to 298 K": 0.6}, "PBE0-D3(BJ)_entropy_at_298_K_J_per_mol_K": 173, "ωB97M-V_Gibbs_energy_at_1_bar_kJ_per_mol": {"298 K": 50, "500 K": 13, "700 K": -25}, "D3(BJ)_dispersion's_part_of_PBE0's_value_kJ_per_mol": 24.2}, "barrier": {"path": "One step, in the reactant's spin, in which a hydrogen moves from the ligand's β carbon to the centre, through a four-membered ring. No other mechanism was searched, and one may be faster.", "search": "It's the lowest found in 40 tries with the learned potential OrbMol-v2, refined in PBE0-D3(BJ). It was followed downhill to both sides in PBE0-D3(BJ) too.", "check_against_measurements": "This reaction counts as unchecked, as the check had too few cases like it. A check on 9 measured activation energies (of β-hydride elimination from alkyls of B, Al and Ga, and of the decay of SiH4, Si2H6 and GeH4) missed its marks, as only 5 gave a saddle in PBE0. With ωB97M-V added for such saddles, 9 of the same cases give one, and ωB97M-V is off by a mean of 10 kJ/mol (6.3%), and most on Si2H6, whose saddle lies under its products. Its changes between like molecules are 83% off, and too few are clear for a verdict.", "from_the_separate_reactants_to_the_saddle_without_tunnelling": {"enthalpy_at_298_K_kJ_per_mol": {"ωB97M-V": 136.5, "PBE0-D3(BJ)": 137.4, "r²SCAN-D4": 131.4, "ωB97M(2)": 135.9, "CCSD(T)": 135.9}, "agreement": "The 5 values agree on its sign. They span 6 kJ/mol, or 4% of ωB97M-V's.", "its_parts_kJ_per_mol": {"ωB97M-V electronic energy": 149.9, "spin–orbit shift": 0.0, "PBE0-D3(BJ) zero-point energy": -12.5, "heating to 298 K": -0.9}, "PBE0-D3(BJ)_entropy_at_298_K_J_per_mol_K": -7, "ωB97M-V_Gibbs_energy_at_1_bar_kJ_per_mol": {"298 K": 139, "500 K": 140, "700 K": 141}, "D3(BJ)_dispersion's_part_of_PBE0's_value_kJ_per_mol": -5.0}, "saddle_in_PBE0-D3(BJ)": {"imaginary_wavenumber_cm⁻¹": 139, "breaking": [{"bond": "C–H", "length_Å": 1.987, "order": 0.13}, {"bond": "Ti–C", "length_Å": 2.46, "order": 0.26}], "forming": [{"bond": "Ti–H", "length_Å": 1.729, "order": 0.64}], "moving_hydrogen's_intrinsic_charge_e": -0.28, "centre's_intrinsic_charge_e": 1.24, "atoms_Å": "Ti 0.000 0.000 0.000; C -1.973 1.323 2.710; C -1.945 1.389 1.213; C -3.194 0.938 0.518; C -1.031 2.161 0.568; H -2.304 0.347 3.063; H -0.997 1.543 3.143; H -2.680 2.075 3.075; H -1.184 -0.447 1.178; H -3.993 1.654 0.738; H -3.058 0.894 -0.562; H -3.513 -0.042 0.870; H -1.175 2.432 -0.471; H -0.253 2.678 1.114; C -0.307 1.168 -2.663; N -0.565 0.027 -1.824; C -1.228 -1.032 -2.535; H 0.277 0.888 -3.552; H -1.236 1.637 -3.024; H 0.264 1.933 -2.130; H -0.652 -1.347 -3.418; H -1.360 -1.896 -1.884; H -2.220 -0.721 -2.895; C 2.783 1.239 -0.523; N 1.690 0.829 0.302; C 1.931 0.929 1.712; H 3.696 0.663 -0.308; H 3.033 2.302 -0.384; H 2.542 1.092 -1.578; H 1.099 0.478 2.275; H 2.024 1.971 2.058; H 2.840 0.391 2.016; C 1.483 -2.345 -0.509; N 0.338 -1.872 0.234; C -0.250 -2.940 0.991; H 1.207 -3.165 -1.189; H 2.275 -2.723 0.155; H 1.919 -1.551 -1.120; H -1.102 -2.578 1.562; H -0.596 -3.756 0.336; H 0.473 -3.389 1.691"}}, "rates": {"method": "Transition-state theory for this one path, with no tunnelling or recrossing. It's capped where the step or its reverse would outrun the collisions of hard spheres 5 Å across. It's the forward rate alone, in the high-pressure limit, so a small molecule at a reactor's pressure can be far slower, and a surface far faster. The rates aren't checked against measurements, and an error of 10 kJ/mol changes one 8-fold at 300 °C. The methods share their entropies, whose error can be tenfold too, and isn't in the spread.", "200 °C": {"log10_of_the_rate_per_s": {"ωB97M-V": -2.4, "PBE0-D3(BJ)": -2.5, "r²SCAN-D4": -1.9, "ωB97M(2)": -2.4, "CCSD(T)": -2.4}, "spread_across_methods_in_powers_of_ten": 0.7, "in_ωB97M-V": {"set_by": "the saddle", "ΔH_kJ_per_mol": 136, "log10_of_the_prefactor_of_exp(−ΔH/RT)_per_s": 12.6}}, "300 °C": {"log10_of_the_rate_per_s": {"ωB97M-V": 0.3, "PBE0-D3(BJ)": 0.2, "r²SCAN-D4": 0.7, "ωB97M(2)": 0.3, "CCSD(T)": 0.3}, "spread_across_methods_in_powers_of_ten": 0.6, "in_ωB97M-V": {"set_by": "the saddle", "ΔH_kJ_per_mol": 136, "log10_of_the_prefactor_of_exp(−ΔH/RT)_per_s": 12.7}}, "400 °C": {"log10_of_the_rate_per_s": {"ωB97M-V": 2.2, "PBE0-D3(BJ)": 2.1, "r²SCAN-D4": 2.6, "ωB97M(2)": 2.2, "CCSD(T)": 2.2}, "spread_across_methods_in_powers_of_ten": 0.5, "in_ωB97M-V": {"set_by": "the saddle", "ΔH_kJ_per_mol": 136, "log10_of_the_prefactor_of_exp(−ΔH/RT)_per_s": 12.7}}}, "species": [{"species": "Ti(iBu)(NMe2)3", "name": "tris(dimethylamido)(isobutyl)titanium", "formula": "C10H27N3Ti", "spin": "singlet", "starts_relaxed": {"by the learned potential": 40, "by DFT, until clearly higher": 2}, "in_PBE0-D3(BJ)": {"bonds_to_the_centre": [{"ligand": "iBu", "count": 1, "distances_Å": {"Ti–C": 2.118}, "bond_order": 0.76, "relaxed_force_constant_N_per_m": 168, "ligand's_intrinsic_charge_e": -0.42}, {"ligand": "NMe2", "count": 3, "distances_Å": {"Ti–N": 1.89}, "bond_order": 1.0, "relaxed_force_constant_N_per_m": 312, "ligand's_intrinsic_charge_e": -0.3}], "angles_degrees": {"C–Ti–N": [105, 108], "N–Ti–N": [111, 112]}, "centre's_charge_e": {"intrinsic": 1.31, "Bader": 2.06}, "dipole_moment_D": 1.5, "highest_filled_level_eV": -6.1, "orbital_gap_eV": 5.66, "zero_point_energy_kJ_per_mol": 959.3, "entropy_at_298_K_J_per_mol_K": 630, "strongest_harmonic_infrared_bands_[cm⁻¹,km/mol]": [[989, 379], [1218, 117], [1297, 164], [2972, 642], [3010, 261]], "atoms_Å": "Ti 0.000 0.000 0.000; C -3.335 1.869 2.429; C -2.101 1.838 1.532; C -1.053 2.810 2.057; C -1.538 0.427 1.391; H -3.755 2.876 2.506; H -4.114 1.204 2.050; H -3.077 1.534 3.439; H -2.417 2.187 0.540; H -0.715 2.499 3.050; H -0.172 2.843 1.412; H -1.453 3.823 2.145; H -1.167 0.086 2.371; H -2.349 -0.268 1.128; C -0.795 1.986 -1.864; N -0.565 0.571 -1.711; C -0.848 -0.176 -2.905; H -0.166 2.414 -2.658; H -1.841 2.206 -2.114; H -0.564 2.523 -0.938; H -0.223 0.160 -3.745; H -0.652 -1.237 -2.750; H -1.896 -0.063 -3.216; C 2.012 0.611 1.891; N 1.568 0.897 0.549; C 2.363 1.899 -0.104; H 1.970 1.502 2.532; H 3.045 0.237 1.904; H 1.381 -0.153 2.357; H 2.003 2.075 -1.118; H 3.417 1.595 -0.171; H 2.336 2.856 0.440; C 1.354 -2.675 0.455; N 0.224 -1.874 0.073; C -0.945 -2.657 -0.239; H 1.647 -3.363 -0.350; H 1.137 -3.288 1.342; H 2.213 -2.043 0.681; H -1.780 -2.013 -0.533; H -0.758 -3.350 -1.072; H -1.281 -3.252 0.621"}}, {"species": "TiH(NMe2)3", "name": "tris(dimethylamido)hydridotitanium", "formula": "C6H19N3Ti", "spin": "singlet", "starts_relaxed": {"by the learned potential": 32, "by DFT, until clearly higher": 1}, "in_PBE0-D3(BJ)": {"bonds_to_the_centre": [{"ligand": "H", "count": 1, "distances_Å": {"Ti–H": 1.736}, "bond_order": 0.77, "relaxed_force_constant_N_per_m": 151, "ligand's_intrinsic_charge_e": -0.39}, {"ligand": "NMe2", "count": 3, "distances_Å": {"Ti–N": 1.88}, "bond_order": 1.03, "relaxed_force_constant_N_per_m": 323, "ligand's_intrinsic_charge_e": -0.28}], "angles_degrees": {"H–Ti–N": [107], "N–Ti–N": [112]}, "centre's_charge_e": {"intrinsic": 1.22, "Bader": 2.03}, "dipole_moment_D": 1.99, "highest_filled_level_eV": -6.28, "orbital_gap_eV": 5.75, "zero_point_energy_kJ_per_mol": 659.5, "entropy_at_298_K_J_per_mol_K": 513, "strongest_harmonic_infrared_bands_[cm⁻¹,km/mol]": [[640, 269], [985, 409], [1647, 376], [2977, 563], [3018, 201]], "atoms_Å": "Ti 0.000 0.000 0.000; H -0.969 1.381 0.409; C 2.142 0.970 1.492; N 1.290 -0.187 1.354; C 1.583 -1.230 2.295; H 3.198 0.719 1.324; H 1.864 1.745 0.768; H 2.057 1.420 2.490; H 0.915 -2.079 2.145; H 1.470 -0.883 3.332; H 2.615 -1.591 2.184; C 2.153 0.474 -2.105; N 0.792 0.356 -1.667; C -0.174 0.581 -2.716; H 2.838 0.292 -1.276; H 2.363 1.473 -2.511; H 2.384 -0.253 -2.896; H -1.195 0.501 -2.327; H -0.074 1.583 -3.151; H -0.069 -0.152 -3.529; C -1.833 -1.741 1.169; N -1.149 -1.486 -0.077; C -1.508 -2.400 -1.125; H -1.544 -1.004 1.927; H -2.922 -1.672 1.055; H -1.597 -2.738 1.566; H -0.964 -2.164 -2.040; H -1.269 -3.437 -0.850; H -2.584 -2.361 -1.345"}}, {"species": "Me2C=CH2", "name": "isobutene", "formula": "C4H8", "smiles": "C=C(C)C", "spin": "singlet"}], "run_times": ["search over shapes, conformers and spins, with the learned potential OrbMol-v2, 3 runs (12 to 41 atoms): 18 to 418 s each on 4 vCPUs (AMD EPYC, Intel Xeon).", "PBE0-D3(BJ) relaxations and vibrations, in the DFT code, 2 runs (29 to 41 atoms): 170 to 439 s each on 16 vCPUs (AMD EPYC).", "single points in four functionals, with PBE0's charges and bond orders, in the DFT code, 3 runs (29 to 41 atoms): 100 to 352 s each on 16 vCPUs (AMD EPYC).", "PBE0-D3(BJ) relaxations and vibrations, in the DFT code (12 atoms): 16 s on 4 vCPUs (AMD EPYC).", "single points in four functionals, with PBE0's charges and bond orders, in the DFT code (12 atoms): 53 s on 4 vCPUs (AMD EPYC).", "CCSD(T) in a triple-zeta basis, and MP2 in a quadruple-zeta one, in the DFT code, 3 runs (29 to 41 atoms): 39 to 156 s each on one H200.", "CCSD(T) in a triple-zeta basis, and MP2 in a quadruple-zeta one, in the DFT code (12 atoms): 16 s on 8 vCPUs (AMD EPYC).", "search for the saddle point, with the learned potential OrbMol-v2 (41 atoms): 2,223 s on 4 vCPUs (AMD EPYC).", "PBE0-D3(BJ) saddle search and vibrations, in the DFT code (41 atoms): 1,855 s on 16 vCPUs (AMD EPYC)."]}